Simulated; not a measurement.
{"formula": "TbAgAs2", "space_group": "Pnma", "property": "electric field gradients and quadrupole couplings", "method": {"name": "r²SCAN", "program": "our DFT code", "known_error": "In our tests on 74 crystals, 83 quadrupole couplings of various elements lay typically 10% from the measured ones, and within 25% four times in five, though small ones can be far off."}, "notes": ["The gradients are for atoms at rest. Vzz is the tensor's principal value of largest size. A coupling is the size of eQVzz/h, for the isotope's tabulated quadrupole moment Q (Stone, IAEA, INDC(NDS)-0833, 2021). A site's number counts its element's sites in the structure's order.", "In our tests on five metals of lanthanides with 4f in the core, each relaxed in both codes, our DFT code's and VASP's gradients at atoms other than the lanthanide and Pt differed by up to a quarter, and small ones and their asymmetries by more.", "Any hyperfine field from the 4f moments of Tb is left out.", "The remaining notes are on the crystal's structure and ground state.", "Tb is calculated as trivalent, with its 4f electrons held in the core, so their moment and levels are left out. Its PAW file is pslibrary's, regenerated with an added f projector that was set by agreement with VASP."], "caution": "Some of these results are doubtful; see the notes after them.", "structure": {"cell": {"a": 21.023, "b": 3.956, "c": 3.975}, "sites": [["Tb", "4c", 0.1134, 0.25, 0.2326], ["Ag", "4c", 0.2499, 0.25, 0.7311], ["As", "4c", 0.0014, 0.25, 0.7077], ["As", "4c", 0.3425, 0.25, 0.232]], "relaxed_in": "r²SCAN", "starting_structure": "a calculated one from the Materials Project"}, "values": {"sites": {"Tb": {"Vzz_1e21_V_per_m2": null}, "Ag": {"Vzz_1e21_V_per_m2": 0.32, "asymmetry": 0.45}, "As1": {"Vzz_1e21_V_per_m2": -30.7, "asymmetry": 0.26, "Vzz_axis": "along a", "isotope": "75As", "quadrupole_coupling_size_MHz": 231, "highest_NQR_line_MHz": 117}, "As2": {"Vzz_1e21_V_per_m2": 13.4, "asymmetry": 0.03, "Vzz_axis": "along a", "isotope": "75As", "quadrupole_coupling_size_MHz": 100, "highest_NQR_line_MHz": 50.2}}}, "ground_state": {"method": "r²SCAN", "program": "our DFT code", "energy_above_hull_meV_per_atom": 29, "magnetic_order_without_4f_moments": "none"}, "notes_on_the_results": {"notes": ["In 10²¹ V/m², Vzz comes out as +8.28 (asymmetry 0.16) at Tb. That isn't given as a value, since the 4f electrons are frozen as a round shell, which leaves out their own gradient.", "By Löwdin's projections, As1's p orbital along the axis of Vzz holds 1.45 electrons, and the two across it 1.00 each on average; As2's p orbital along the axis of Vzz holds 1.29 electrons, and the two across it 1.38 each on average. These counts move charge from anions to cations, so they compare only between sites with like neighbours, and to about 0.03 electron. In our tests such counts followed large changes of a gradient, but not always those of about 10%.", "At Ag, a coarser mesh of k-points may change the gradient by up to a quarter, or by 0.04 × 10²¹ V/m² where it is small."]}, "run_times": {"this_property": ["Our DFT code, r²SCAN single point with electric field gradients, 2 runs (16 atoms): 28 s (576 k-points) and 29 s (280 k-points) on 16 vCPUs (AMD EPYC).", "Our DFT code, r²SCAN single point (16 atoms, 280 k-points): 43 s on 16 vCPUs (AMD EPYC).", "Together these used 27 vCPU-minutes."]}}